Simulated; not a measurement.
{"formula": "Mg7Si2O8(OH)6", "space_group": "P6_3", "property": "spin–orbit splittings at the band edges", "method": {"name": "r²SCAN with spin–orbit coupling", "program": "dft", "known_error": "In our tests on 11 semiconductors with no atom heavier than tellurium, r²SCAN's split-off energies were typically 5% under the measured ones (in Carrier and Wei, arXiv:cond-mat/0403409), while its gaps are usually too narrow, and its spin splittings have had only one test against measurement (Sakano et al., arXiv:1205.3005)."}, "notes": ["The bands, and so the gap, were made self-consistent with spin–orbit coupling, with no atom moved.", "The remaining notes are on the crystal's structure and ground state.", "The measured crystal that matches it was made under high pressure, and may be only metastable at normal pressure.", "The gap in r²SCAN is typically 20 to 30% too narrow, by our tests."], "structure": {"cell": {"a": 7.841, "c": 9.557}, "sites": [["Mg", "2b", "1/3", "2/3", 0], ["Mg", "6c", 0.0207, 0.2442, 0.9896], ["Mg", "6c", 0.0833, 0.4555, 0.7174], ["H", "6c", 0.0271, 0.6772, 0.8651], ["H", "6c", 0.1665, 0.4567, 0.1963], ["Si", "2a", 0, 0, 0.2004], ["Si", "2b", "1/3", "2/3", 0.4284], ["O", "2a", 0, 0, 0.37], ["O", "2b", "1/3", "2/3", 0.6023], ["O", "6c", 0.0277, 0.2011, 0.6256], ["O", "6c", 0.0984, 0.476, 0.118], ["O", "6c", 0.16, 0.708, 0.3696], ["O", "6c", 0.1684, 0.7309, 0.8625]], "relaxed_in": "r²SCAN", "starting_structure": "a measured one from the Crystallography Open Database"}, "values": {"r²SCAN_gap_without_the_coupling_eV": 5.66, "r²SCAN_gap_with_the_coupling_eV": 5.66, "valence_top_at": "M", "conduction_bottom_at": "Γ", "valence_spin_splitting_meV": 0, "valence_spin_splitting_coefficient_α_eV_Å": "under 0.05", "conduction_spin_splitting_meV": 0, "conduction_spin_splitting_coefficient_α_eV_Å": "under 0.05"}, "ground_state": {"method": "r²SCAN", "program": "dft", "energy_above_hull_meV_per_atom": 0, "magnetic_order": "none"}, "notes_on_the_results": {"notes": ["Without the coupling, neither edge is a threefold level that lies clear of the other bands, so no split-off energy is given.", "Spins at the valence edge: the band's two branches lie within 1 meV of each other. Near M they have no splitting that is linear in k, or one with a coefficient under 0.05 eV Å.", "Spins at the conduction edge: the band's two branches lie within 1 meV of each other. Near Γ they have no splitting that is linear in k, or one with a coefficient under 0.05 eV Å."]}, "run_times": {"this_property": ["r²SCAN+SOC single point with band energies (58 atoms, 3×3×3 k-mesh, with a search for the band edges over many further k-points): 2.8 min on 16 vCPUs (AMD EPYC)."]}}